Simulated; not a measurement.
{"property": "energy of a planar fault", "host": "GaSb", "host_structure": "zinc-blende", "fault": "intrinsic stacking fault on (1 1 1)", "condition": "−2% of biaxial strain", "series": ["The intrinsic stacking fault on (1 1 1) in zinc-blende GaSb, by biaxial strain"], "definition": "The energy is the excess over the perfect crystal, for each unit of the fault's area. The strain lies in the fault's plane, and the crystal is free along the normal.", "method": "r²SCAN, with plane waves and PAW, in a periodic cell of 28 atoms with no vacuum, and one fault in its 50 Å. The stacking defines the structure, so none was searched for. The atoms and the cell relaxed along the normal, keeping the threefold symmetry. The plane waves faded out smoothly about a cutoff of 360 eV, with Gaussian smearing of 0.01 eV, and energies are taken to zero width. It was relaxed on 6×6×1 k-points, and its energy is on 11×11×1. The DFT code's search for lower electronic states ran on each final structure, and included magnetic ones. HSE06, PBEsol and LDA repeated it as single points on r²SCAN's structures, at 300, 300 and 300 eV. The structures were scaled by 0.997 for PBEsol and 0.986 for LDA, which brings the pure host to that functional's own volume. HSE06 took the coarser mesh, and its energies add r²SCAN's change from that to the finer one. TASK gave band edges alone. There is no spin–orbit coupling, and no vibration or temperature. Neighbours are listed out to 3.24 Å, or to 1.22 times the nearest one's distance if that is more.", "known_errors": "Against measured intrinsic, I2 and single Shockley faults in 20 semiconductors, the median error was 10% (6 mJ/m²) in r²SCAN, 11% in HSE06, 18% in PBEsol and 29% in LDA. r²SCAN missed by a factor of 1.7 to 4.6 in ZnO, where it was low, and in GaN, InN, BeO, ZnS and ZnSe, where it was high. Other stackings' energies weren't checked. Cells half as long again moved 14 faults' energies by 1.2 mJ/m² (0.5%) on average, and at most by 9 (2.5%). The effect of strain or of carriers hasn't been checked against measurements.", "fault_energy_mJ_per_m2": {"r2SCAN": 37.2, "HSE06": 33.6, "PBEsol": 35.1, "LDA": 36.0}, "agreement": "The methods agree on the sign. They span 3.6, or 10% of their mean size.", "band_edges": {"about": "These are one-electron levels of the repeated cell, with no exciton. Each shift is from the perfect crystal's edge, aligned by the atoms' potentials midway between faults, and a narrowing over the gap means that the bands overlap. r²SCAN looked for the edges at the crystal's valleys and along lines of the plane's zone, and the other functionals took its best k-points, which are in the cell's first two reciprocal vectors. A share is a level's within 4 Å of a fault's middle, where 14% of the atoms lie. A level that the fault binds weakly or repels depends on the faults' spacing, and on the field that their steps of potential leave between them. A shift away from the gap comes from the repetition, and a lone fault has none. Against 12 measured falls of an exciton's energy at stacking faults, HSE06's narrowing had a median error of 23% (0.03 eV). It was within 15% for six of seven faults in 4H-SiC and 78% too large for the (4,1) fault, and 31 to 52% too small in GaN, ZnO and GaAs. Other boundaries' levels weren't checked. Cells half as long again moved five narrowings by 0.02 eV (14%) on average, and more than doubled 3C-SiC's, which is polar.", "HSE06": {"perfect_gap_eV": 0.901, "narrowing_eV": 0.002, "last_filled_level": {"shift_eV": 0.024, "share_near_a_fault": 0.3, "k_in_the_plane": [0.0, 0.0]}, "first_empty_level": {"shift_eV": 0.022, "share_near_a_fault": 0.13, "k_in_the_plane": [0.0, 0.0]}}, "r2SCAN": {"perfect_gap_eV": 0.543, "narrowing_eV": 0.012, "last_filled_level": {"shift_eV": 0.023, "share_near_a_fault": 0.29, "k_in_the_plane": [0.0, 0.0]}, "first_empty_level": {"shift_eV": 0.011, "share_near_a_fault": 0.13, "k_in_the_plane": [0.0, 0.0]}}, "TASK": {"perfect_gap_eV": 0.987, "narrowing_eV": 0.011, "last_filled_level": {"shift_eV": 0.02, "share_near_a_fault": 0.27, "k_in_the_plane": [0.0, 0.0]}, "first_empty_level": {"shift_eV": 0.009, "share_near_a_fault": 0.13, "k_in_the_plane": [0.0, 0.0]}}, "agreement_on_the_narrowing": "A method is within 0.01 of zero, so the sign is unsure. They span 0.01, or 120% of their mean size."}, "rise_in_an_electron's_potential_energy_across_the_fault_towards_the_cation_face_eV": {"r2SCAN": -0.026, "HSE06": -0.023, "PBEsol": -0.027, "LDA": -0.028}, "at_the_fault_r2SCAN": {"energy_for_each_cell_of_the_plane_meV": 36.3, "area_of_that_cell_ang2": 15.64, "on_the_coarser_mesh_mJ_per_m2": 35.5, "expansion_along_the_normal_ang": 0.016, "layers_by_cubic_or_hexagonal_stacking": "cccccchhcccccc", "nearest_inequivalent_atoms": [{"element": "Sb", "height_ang": -4.05, "stacking": "cubic", "neighbours_ang": "3 Ga at 2.622, 1 Ga at 2.649", "bader_charge_e": -0.38}, {"element": "Ga", "height_ang": -3.12, "stacking": "hexagonal", "neighbours_ang": "3 Sb at 2.622, 1 Sb at 2.661", "bader_charge_e": 0.38}, {"element": "Sb", "height_ang": -0.46, "stacking": "hexagonal", "neighbours_ang": "3 Ga at 2.623, 1 Ga at 2.661", "bader_charge_e": -0.38}, {"element": "Ga", "height_ang": 0.46, "stacking": "hexagonal", "neighbours_ang": "3 Sb at 2.623, 1 Sb at 2.660", "bader_charge_e": 0.38}, {"element": "Sb", "height_ang": 3.12, "stacking": "hexagonal", "neighbours_ang": "3 Ga at 2.622, 1 Ga at 2.660", "bader_charge_e": -0.38}, {"element": "Ga", "height_ang": 4.05, "stacking": "cubic", "neighbours_ang": "3 Sb at 2.622, 1 Sb at 2.648", "bader_charge_e": 0.38}]}, "perfect_crystal_r2SCAN": {"space_group": "F-43m (216)", "unstrained_cell_to_which_the_indices_refer": {"a_ang": 6.132, "b_ang": 6.132, "c_ang": 6.132, "alpha": 90.0, "beta": 90.0, "gamma": 90.0}, "bulk_modulus_at_fixed_shape_and_sites_GPa": 54, "unstrained_gap_eV": 0.42, "stress_xx_yy_zz_GPa_tension_positive": [-2.7, -2.7, 0.0], "atoms": [{"element": "Sb", "neighbours_ang": "3 Ga at 2.621, 1 Ga at 2.650", "bader_charge_e": -0.38}, {"element": "Ga", "neighbours_ang": "3 Sb at 2.621, 1 Sb at 2.650", "bader_charge_e": 0.38}]}, "structure_r2SCAN": {"space_group": "P3m1 (156)", "cell_ang": [[4.25, 0.0, 0.0], [2.125, 3.68, 0.0], [0.0, 0.0, 50.032]], "atoms_ang": ["Ga 0.000 0.000 -0.009", "Sb 0.000 0.000 2.642", "Ga 4.250 2.454 3.563", "Sb 4.250 2.454 6.214", "Ga 2.125 1.227 7.135", "Sb 2.125 1.227 9.785", "Ga 0.000 0.000 10.707", "Sb 0.000 0.000 13.357", "Ga 4.250 2.454 14.279", "Sb 4.250 2.454 16.929", "Ga 2.125 1.227 17.850", "Sb 2.125 1.227 20.499", "Ga 0.000 0.000 21.423", "Sb 0.000 0.000 24.085", "Ga 2.125 1.227 25.012", "Sb 2.125 1.227 27.671", "Ga 0.000 0.000 28.596", "Sb 0.000 0.000 31.243", "Ga 4.250 2.454 32.164", "Sb 4.250 2.454 34.814", "Ga 2.125 1.227 35.736", "Sb 2.125 1.227 38.386", "Ga 0.000 0.000 39.307", "Sb 0.000 0.000 41.958", "Ga 4.250 2.454 42.879", "Sb 4.250 2.454 45.530", "Ga 2.125 1.227 46.451", "Sb 2.125 1.227 49.101"]}, "run_times": ["r²SCAN relaxation of the perfect crystal, in the DFT code (2 atoms): 9 s on 8 vCPUs (AMD EPYC).", "r²SCAN relaxation of a fault, with single points of it and of the perfect crystal, in the DFT code (28 atoms): 367 s on 16 vCPUs (AMD EPYC 9755).", "HSE06 single points on r²SCAN's structures, in the DFT code (28 atoms): 415 s on 16 vCPUs (Intel Xeon).", "PBEsol search for the perfect crystal's volume, in the DFT code (2 atoms): 5 s on 8 vCPUs (AMD EPYC).", "PBEsol single points on r²SCAN's structures, in the DFT code (28 atoms): 124 s on 16 vCPUs (AMD EPYC).", "LDA search for the perfect crystal's volume, in the DFT code (2 atoms): 4 s on 8 vCPUs (AMD EPYC).", "LDA single points on r²SCAN's structures, in the DFT code (28 atoms): 154 s on 16 vCPUs (AMD EPYC 9755).", "TASK single points on r²SCAN's structures, in the DFT code (28 atoms): 150 s on 16 vCPUs (AMD EPYC)."]}